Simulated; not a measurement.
{"formula": "SrCoCmO4", "space_group": "I4mm", "property": "effective masses", "method": {"name": "r²SCAN+U without spin–orbit coupling or phonons, as the bare bands' conductivity masses, averaged over each edge's carriers at 300 K", "program": "The DFT code and BoltzTraP2 26.3.1"}, "notes": ["A carrier's mass is the harmonic mean over directions.", "The distance to the next band is the least at one k-point, among the states within 0.1 eV of the edge.", "The masses are averaged over magnetic domains.", "The moments are held in their order, which a real crystal may have lost at 300 K. Another order, even of nearly the same energy, can halve or double a heavy mass.", "Values are capped at 50 mₑ. A heavier mass is only rough, and the interpolation's noise can make it far too light.", "These masses can depend strongly on the U, and with the same U two codes differed by a quarter in one of our tests. Real carriers in such a crystal may hop as small polarons, which are left out.", "In reality an actinide's 5f bands are much changed by spin–orbit coupling and by correlation, which are left out, so the figures for any edge that is made of them are only a rough guide.", "The remaining notes are on the crystal's structure and ground state.", "Nearly all the compounds of Cm from which the hull is built are copies of like elements' compounds, so a missing competing phase is likelier than usual.", "In our tests on oxides, the gap in r²SCAN with a U missed measured ones by 0.5 eV on average, and was about as often too wide as too narrow.", "With spin–orbit coupling a gap in r²SCAN+U is usually too narrow, so it needn't be nearer the real one than the gap without.", "r²SCAN+U can choose the wrong magnetic order, or give one to a crystal that really has none."], "caution": "Some of these results are doubtful; see the notes after them.", "values": {"electron_mass_mₑ": 0.81, "electron_masses_by_direction_mₑ": {"in the ab plane": 0.54, "along c": "over 50"}, "electron_density_of_states_mass_mₑ": 2.2, "effective_density_of_conduction_states_at_300_K_per_cm3": 8.3e+19, "distance_to_the_next_conduction_band_of_its_spin_eV": 0.56, "hole_mass_mₑ": 3.3, "hole_masses_by_direction_mₑ": {"in the ab plane": 3.1, "along c": 3.7}, "hole_density_of_states_mass_mₑ": 5.2, "effective_density_of_valence_states_at_300_K_per_cm3": 3e+20, "distance_to_the_next_valence_band_of_its_spin_eV": 0.0}, "structure": {"cell": {"a": 3.769, "c": 12.173}, "sites": [["Sr", "2a", 0, 0, 0], ["Co", "2a", 0, 0, 0.3614], ["Cm", "2a", 0, 0, 0.7194], ["O", "2a", 0, 0, 0.1983], ["O", "2a", 0, 0, 0.5262], ["O", "4b", 0, 0.5, 0.3493]], "relaxed_in": "r²SCAN+U (U = 2.3 eV on Co)", "starting_structure": "a guess, made by putting other elements into another crystal's structure, with its cell estimated from like compounds, by learned potentials and a fit to DFT's volumes"}, "ground_state": {"method": "r²SCAN+U", "program": "dft", "energy_above_hull_meV_per_atom": 0, "magnetic_order": "antiferromagnetic"}, "notes_on_the_results": {"notes": ["Electrons: 0.54 mₑ in the ab plane and 1500 along c, with a harmonic mean of 0.81. Their density-of-states mass, with all bands and valleys, is 2.22 mₑ. At the edge's own wavevector, the next band of its spin lies 0.62 eV higher. Among the states within 0.1 eV of the edge, that vertical distance falls to about 0.56 eV.", "The gap of these bands, 1.50 eV, is well under HSE06's, 2.69, so their edges may be other states than the real ones, or have other shapes.", "The magnetic cell is twice as large as the crystal's primitive cell. That folds the bands, so the next band can be the same one, brought from another wavevector.", "The remaining notes are on the crystal's structure and ground state.", "One compound that might be among its lowest competing phases, Co₃Cm₄O₁₀ (structure by analogy, space group P2_1/c, with 68 atoms in its primitive cell), went uncalculated, so the energy above the hull may be too low."], "on_the_method": {"known_error": "We have no test on magnets or on bands as narrow as its holes', whose masses depend strongly on the functional and the U, and whose real carriers often hop as small polarons."}}, "run_times": {"this_property": ["r²SCAN+U single point with band energies, 6 runs (14 atoms, 216 k-points, spin-polarised): from 47 s (bands at 1 k-point) to 2.3 min (bands at 253 k-points) on 16 vCPUs (Intel Xeon), summing to 10 min.", "BoltzTraP2, band interpolation and Boltzmann transport (14 atoms, 16 bands, 601 irreducible k-points): 9 s on 4 vCPUs (AMD EPYC).", "Together these used 2.7 vCPU-hours."]}}